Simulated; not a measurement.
{"formula": "K2In2GeO6", "space_group": "C2/m", "property": "effective masses", "method": {"name": "r²SCAN without spin–orbit coupling or phonons, as the bare bands' conductivity masses, averaged over each edge's carriers at 300 K", "program": "The DFT code and BoltzTraP2 26.3.1", "known_error": "We have no test on bands as narrow as its holes', whose masses depend strongly on the functional, and whose real carriers often hop as small polarons, while in our tests the electrons' masses of 12 semiconductors were 8% off HSE06's."}, "notes": ["A carrier's mass is the harmonic mean over directions.", "The distance to the next band is the least at one k-point, among the states within 0.1 eV of the edge.", "Coordinates of k are in the reciprocal axes of the conventional cell.", "The remaining notes are on the crystal's structure and ground state.", "The gap in r²SCAN is typically 20 to 30% too narrow, by our tests."], "structure": {"cell": {"a": 5.472, "b": 9.385, "c": 6.501, "beta": 106.6}, "sites": [["K", "4g", 0, 0.1694, 0], ["In", "4h", 0, 0.3346, 0.5], ["Ge", "2c", 0, 0, 0.5], ["O", "4i", 0.238, 0, 0.3305], ["O", "8j", 0.207, 0.151, 0.6712]], "relaxed_in": "r²SCAN", "starting_structure": "a calculated one from the Alexandria database"}, "values": {"electron_mass_mₑ": 0.36, "electron_masses_by_direction_mₑ": {"along a": 0.31, "along b": 0.31, "normal to the ab plane": 0.51}, "electron_density_of_states_mass_mₑ": 0.36, "effective_density_of_conduction_states_at_300_K_per_cm3": 5.4e+18, "conduction_bottom_at": "Γ", "distance_to_the_next_conduction_band_eV": 3.31, "hole_mass_mₑ": 3.6, "hole_masses_by_direction_mₑ": {"along b": 1.6, "at 7° from a": 6.0, "at 7° from the normal to the ab plane": 26}, "hole_density_of_states_mass_mₑ": 8.6, "effective_density_of_valence_states_at_300_K_per_cm3": 6.3e+20, "valence_top_at": "near k = (0.27, 1, −0.23)", "distance_to_the_next_valence_band_eV": 0.05}, "ground_state": {"method": "r²SCAN", "program": "dft", "energy_above_hull_meV_per_atom": 65, "magnetic_order": "none"}, "run_times": {"this_property": ["r²SCAN single point with band energies, 2 runs (11 atoms, 63 k-points): 10 s (bands at 1 k-point) and 26 s (bands at 107 k-points) on 4 vCPUs (Intel Xeon).", "r²SCAN single point with band energies, 4 runs (11 atoms, 63 k-points): from 12 s (bands at 260 k-points) to 19 s (bands at 320 k-points) on 16 vCPUs (Intel Xeon), summing to 61 s.", "BoltzTraP2, band interpolation and Boltzmann transport (11 atoms, 4 bands, 622 irreducible k-points): 10 s on 4 vCPUs (AMD EPYC).", "Together these used 19 vCPU-minutes."]}}